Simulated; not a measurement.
{"formula": "Nb6MnAl2", "space_group": "P-62m", "property": "Bader charges", "method": {"name": "r²SCAN, with Bader's analysis of the density", "program": "our DFT code", "known_error": "In our tests on over 100 crystals, our DFT code's and VASP's mean charges of an element differed by 0.01 e in the median, and by about 0.3 e at most, in perchlorates, where our DFT code's match a calculation with all the electrons."}, "notes": ["Sites are numbered by element in the order of the structure's list, and are given only where an element's atoms differ by 0.05 e or more.", "A Bader charge is not an oxidation state: in a salt it's usually smaller, and in an alloy it also counts how the atoms share the space.", "Our own script averages the atoms' charges, and gives any maximum of the density on a bond between two like atoms of a non-metal or metalloid to those atoms.", "Electrons between the atoms, as in an electride, count as an atom's unless the density has a maximum there.", "The remaining notes are on the crystal's structure and ground state.", "r²SCAN can give a metal moments that are too large, or that the real one lacks, and can choose the wrong order."], "structure": {"cell": {"a": 7.33, "c": 3.289}, "sites": [["Nb", "3f", 0.409, 0, 0], ["Nb", "3g", 0.7449, 0, 0.5], ["Mn", "1a", 0, 0, 0], ["Al", "2d", "1/3", "2/3", 0.5]], "relaxed_in": "r²SCAN", "starting_structure": "a calculated one from the Alexandria database"}, "values": {"mean_charges_e": {"Nb": 0.36, "Mn": -1.16, "Al": -0.49}, "charges_of_unlike_sites_e": {"Nb1": 0.33, "Nb2": 0.39}, "mean_basin_volumes_Å3": {"Nb": 17.5, "Mn": 15.8, "Al": 16.1}}, "ground_state": {"method": "r²SCAN", "program": "our DFT code", "energy_above_hull_meV_per_atom": 120, "magnetic_order": "ferromagnetic"}, "run_times": {"this_property": ["Our DFT code, r²SCAN single point with Bader charges, 2 runs (9 atoms, 735 k-points, spin-polarised): 1.9 to 3.8 min each on 4 vCPUs (Intel Xeon)."]}}